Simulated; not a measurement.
{"series": "Zn between the atoms in GaN, at each charge, as a scatterer of heat", "what_changes": "the charge", "about": "These values are gathered from the members' own records, and the series may have further members that aren't given here. A pair of members is compared in the methods that have both. The methods disagree on it if two put it in opposite orders, each by more than any stated margin, and it's otherwise too close to tell if one is within that margin. Signs are counted likewise. A percentage is null where the mean size is within the margin. Agreement between methods doesn't show that they're right.", "quantities": [{"quantity": "the thermal resistivity that 1e20 defects per cm³ add at 300 K, in m K/kW", "methods_and_checks": ["Each value is from VASP's force constants in that method, our T-matrix for one defect, and phono3py's Boltzmann equation, with our own sum over the three lowest branches. HSE06 and PBEsol take part of their force constants from r²SCAN, so the three aren't independent. Scattering by free carriers is left out, and for dopants that give them the measured added resistivity is typically four times r²SCAN's. For other impurities r²SCAN's is typically off by a factor of 1.6, either way. Both missed our pass mark of 1.5. Defects nearly always lower the conductivity, so the tally of signs says little here."], "members": [{"member": "a charge of +2", "r²SCAN": 6.2, "HSE06": 5.98, "PBEsol": 6.46}, {"member": "a charge of 0", "r²SCAN": 6.13, "HSE06": 5.84, "PBEsol": 6.3}], "agreement": {"all methods": {"on_each_member's_sign": {"agree": 2, "disagree": 0}, "on_each_pair's_order": {"agree": 1, "disagree": 0}}, "HSE06 against r²SCAN": {"on_each_member's_sign": {"agree": 2, "disagree": 0}, "on_each_pair's_order": {"agree": 1, "disagree": 0}, "mean_difference": -0.255, "mean_absolute_difference_as_percent_of_the_mean_size": 4.1, "mean_absolute_difference_in_changes_between_members_as_percent_of_their_mean_size": 100.0}, "PBEsol against r²SCAN": {"on_each_member's_sign": {"agree": 2, "disagree": 0}, "on_each_pair's_order": {"agree": 1, "disagree": 0}, "mean_difference": 0.215, "mean_absolute_difference_as_percent_of_the_mean_size": 3.5, "mean_absolute_difference_in_changes_between_members_as_percent_of_their_mean_size": 128.6}}}, {"quantity": "the fall in the conductivity, as a mean over directions, at 300 K with 1e20 defects per cm³, in per cent", "methods_and_checks": ["Each value is from VASP's force constants in that method, our T-matrix for one defect, and phono3py's Boltzmann equation, with our own sum over the three lowest branches. HSE06 and PBEsol take part of their force constants from r²SCAN, so the three aren't independent. Scattering by free carriers is left out, and for dopants that give them the measured added resistivity is typically four times r²SCAN's. For other impurities r²SCAN's is typically off by a factor of 1.6, either way. Both missed our pass mark of 1.5. Defects nearly always lower the conductivity, so the tally of signs says little here."], "members": [{"member": "a charge of +2", "r²SCAN": 59.5, "HSE06": 58.4, "PBEsol": 58.8}, {"member": "a charge of 0", "r²SCAN": 59.2, "HSE06": 57.8, "PBEsol": 58.2}], "agreement": {"margin": 1.0, "all methods": {"on_each_member's_sign": {"agree": 2, "disagree": 0}, "on_each_pair's_order": {"agree": 0, "disagree": 0, "too_close_to_tell": 1}}, "HSE06 against r²SCAN": {"on_each_member's_sign": {"agree": 2, "disagree": 0}, "on_each_pair's_order": {"agree": 0, "disagree": 0, "too_close_to_tell": 1}, "mean_difference": -1.25, "mean_absolute_difference_as_percent_of_the_mean_size": 2.1, "mean_absolute_difference_in_changes_between_members_as_percent_of_their_mean_size": null}, "PBEsol against r²SCAN": {"on_each_member's_sign": {"agree": 2, "disagree": 0}, "on_each_pair's_order": {"agree": 0, "disagree": 0, "too_close_to_tell": 1}, "mean_difference": -0.85, "mean_absolute_difference_as_percent_of_the_mean_size": 1.4, "mean_absolute_difference_in_changes_between_members_as_percent_of_their_mean_size": null}}}]}